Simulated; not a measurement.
{"property": "binding of a point defect to a dislocation", "host": "Si", "host_structure": "diamond-cubic", "dislocation": "90° Shockley partial", "burgers_vector": "1/6⟨112⟩, 2.22 Å long", "line": "⟨110⟩", "glide_plane": "{111}", "form": "glide set, with the single-period reconstruction, which in r²SCAN lies 0.06 eV/Å above the lowest form found", "defect": "interstitial Co", "series": ["Interstitials at the 90° Shockley partial (single period) in Si, by defect", "Interstitial Co at the dislocations of Si, by dislocation", "Interstitial Co at the 90° Shockley partial (single period) in diamond-cubic elements, by host"], "definition": "The defect's energy in the perfect crystal less that at its best place found at the core, each over the same cell without it, so that a positive value means attraction. The defect is defined by the atoms added and removed, and may take any shape. The main value has the Fermi level at the middle of each method's own gap, and on each side the charge that HSE06 makes stable there, among those found. The cores' own bands keep their filling.", "cell": "A periodic cell of 576 atoms, 15.4 Å long along the line, has two straight dislocations of opposite sign, joined by a ribbon of intrinsic stacking fault. Each lies 19 Å from the nearest other, and the cell was strained to cancel its mean stress, except along the line. One dislocation takes the defect.", "method": "Plane-wave PAW DFT in our DFT code, at 0 K, with no vibrations or spin–orbit coupling. Every run has a cutoff of 330 eV (the middle of its fade, and below the program's default for many elements) and Gaussian smearing of 0.01 eV. r²SCAN relaxed the structures, at its own lattice. The values in HSE06 and a dielectric-dependent r²SCAN hybrid (8.5% exact exchange, which is 1/ε∞ in r²SCAN) are single points on those. Each supercell's energy follows our DFT code's search for lower electronic states, magnetic ones included. The reference is a perfect supercell of 576 atoms with the same length along the line. Forces are under 0.02 eV/Å, at the k-point (¼, ¼, ¼). Charged cells have Kumagai and Oba's correction, with r²SCAN's static permittivity (a mean of 11.7), and the two cells are aligned by the potential at the atoms farthest from the cores. A charge counts only where our own test finds its carriers bound to the defect, and not spread through the cell or along a core. A carrier that only a hybrid's own relaxation would trap is missed.", "search": "At the core the learned potential PET-OMat made 96 relaxations, from unlike hollows and other places and from random leaps. At each charge of the main search another learned potential relaxed 76 starts. In 144 more in all, the interstitial had changed places with a near atom. DFT relaxed 21 structures: the lowest of those, and at other charges its own lowest, and some for their likeness to the crystal's best. The perfect crystal was searched likewise, with 12 in DFT. At the charge +1 HSE06 prefers a state at the core whose place or spin is like the crystal's, and which lies 0.29 eV above r²SCAN's best in r²SCAN, so every method takes that one.", "known_errors": "This kind of calculation missed its small check against measurements. In Si, r²SCAN binds neutral O 44% and neutral B 90% more strongly than measured, and neutral Au 53% more weakly, though measurements average over sites. A weaker check of sites, mostly against images of nitride alloys, passed with 9 of 10: in eight cases in GaN, AlN and diamond (four from one experiment) r²SCAN puts the solute on the observed side of the core, as its size alone would, and in GaN it picks the dislocation that gathers more Al, but not the one that gathers more Mg. Binding energies in other hosts, and the charge levels, are unchecked. In 15 repeats, a cell with 1.8 times the atoms changed r²SCAN's binding by 0.025 eV (3%) on average, and by up to 0.08 eV (20%) for a charged dopant in GaAs. In 5, a longer line changed it by 0.016 eV (1%) on average. In 29 random cases, two searches from different seeds, one twice as wide and neither with exchanges of atoms, gave main values within 0.05 eV in 25. For a vacancy and an interstitial in SiC they differed by 0.6 and 0.7 eV (19 and 66%). In 6 cases the energy at some charge differed by over 0.1 eV, so the other charges and the levels are less sure. On 67 bindings in 14 semiconductors, r²SCAN in VASP differed by 0.024 eV (2%) on average, and at most by 0.18 eV (43%), for Cu in InP. That leaves out five in which VASP ended in another spin state, and those in which it gave no value. In 58 tests of r²SCAN, PBEsol and RPBE on small cells, these settings gave forces within 0.5% of those at 600 eV with the default cores.", "doubts": ["Some of these results are doubtful; see the notes after them."], "charge": {"at_the_core": 0, "in_the_perfect_crystal": 1}, "binding_energy_eV": {"r²SCAN": 0.79, "HSE06": 0.11, "dielectric-dependent r²SCAN hybrid": 0.46}, "agreement": "All find attraction. They span 0.68 eV, or 150% of their mean size.", "by_charge": {"+3": {"r²SCAN at the core": "not calculated", "r²SCAN in the perfect crystal": "leaves holes in a band"}, "+1": {"r²SCAN at the core": "7 Si at 2.28–2.70 Å, 2.0 μB", "r²SCAN in the perfect crystal": "10 Si at 2.41–2.73 Å, 2.0 μB", "binding_eV": {"r²SCAN": 0.19, "HSE06": 0.09}}, "0": {"r²SCAN at the core": "8 Si at 2.21–2.58 Å, 1.0 μB", "r²SCAN in the perfect crystal": "10 Si at 2.39–2.72 Å, 1.0 μB", "binding_eV": {"r²SCAN": 0.96, "HSE06": 0.67}}, "−1": {"r²SCAN at the core": "8 Si at 2.21–2.55 Å, 0.0 μB, but not stable while the clean core is neutral, so the core itself may hold these carriers", "r²SCAN in the perfect crystal": "6 Si at 2.27–2.37 Å, 0.0 μB"}, "−3": {"r²SCAN at the core": "leaves electrons in a band", "r²SCAN in the perfect crystal": "leaves electrons in a band"}}, "charge_levels": {"about": "Transitions between the charges that count, in eV above the perfect crystal's valence edge, so with no shallow, hydrogen-like ones. HSE06 has only the charges that r²SCAN makes stable in or near its gap, at the core or in the crystal. The core's are given only within the window in which the clean core stays neutral, as judged by the clean array's bands and by opening a bond to trap two carriers.", "r²SCAN": {"crystal's_gap": 0.77, "in_the_perfect_crystal": {"+1/0": 0.55}, "window": [0.08, 0.59], "at_the_core": "none found", "binding_eV_with_the_Fermi_level_at_the_window's_ends": [0.49, 0.96]}, "HSE06": {"crystal's_gap": 1.15, "in_the_perfect_crystal": {"+1/0": 1.13}, "window": [0.1, 0.98], "at_the_core": {"+1/0": 0.55}, "binding_eV_with_the_Fermi_level_at_the_window's_ends": [0.09, 0.52]}}, "by_place": {"about": "r²SCAN's binding at each unlike place that it relaxed, with the charge +1 there and in the perfect crystal. It leaves out 2 where the defect didn't hold that charge or the other dislocation changed, which may be lower.", "columns": ["x from the core's middle (Å)", "y", "the clean site's volume (% over the crystal's)", "nearest atoms", "binding (eV)"], "rows": [[0.0, 1.0, 2.1, "7 Si at 2.28–2.70 Å", 0.19], [-0.5, -1.5, -1.7, "8 Si at 2.21–2.63 Å, with 0 μB, for 2 in the crystal", 0.47], [0.6, -4.4, -4.8, "10 Si at 2.36–2.88 Å", 0.15], [-1.5, -5.2, -4.1, "10 Si at 2.36–2.71 Å", 0.11], [0.3, 0.9, 0.7, "6 Si at 2.25–2.78 Å", 0.09], [-3.9, 4.4, 2.0, "10 Si at 2.41–2.79 Å", -0.01], [0.5, -0.7, -0.5, "7 Si at 2.33–2.89 Å", -0.12]]}, "structures_in_r²SCAN": {"about": "Of the main states. Atoms are given in Å from the guest, with z along the line, and at the core y normal to {111}. The crystal's nearest neighbours are 2.36 Å apart. An interstitial's clean site is the six nearest atoms of the clean cell. A Löwdin charge depends on its basis, and suits only a comparison of the two places.", "clean_core": {"period_ang": 3.85, "in_7.70_ang_of_line": {"rings_of_3_4_5_or_7_atoms": {"5": 2, "7": 6}, "atoms_without_their_four_usual_neighbours": {}}, "shortest_and_longest_bonds_ang": {"Si–Si": [2.31, 2.45]}, "least_and_greatest_bond_angle_deg": [97, 134]}, "at_the_core": {"ang_from_the_core's_middle": 1.6, "side": "the extra half-plane's (compressed)", "clean_site's_Voronoi_volume_percent_over_the_crystal's": -1.7, "electron's_potential_energy_at_the_clean_site_over_the_far_atoms'_eV": 0.01, "nearest_atoms": "8 Si at 2.21–2.58 Å", "host_atoms_that_moved_over_0.3_bonds": 0, "Lowdin_charge_e": 0.48, "moment_added_to_the_cell_muB": 1.0, "guest's_Hirshfeld_moment_muB": 0.58, "atoms": ["Co 0.00 0.00 0.00", "Si -0.64 1.00 1.86", "Si 1.90 1.03 0.49", "Si 0.05 -2.27 0.10", "Si -0.32 0.92 -2.12", "Si -1.54 1.85 -0.14", "Si -0.93 -1.37 -1.85", "Si 2.19 -1.28 0.24", "Si -0.94 -1.33 2.01", "Si 2.95 1.94 -1.41", "Si 1.86 0.97 -3.20", "Si -3.82 1.16 -0.01", "Si 2.70 1.88 2.50", "Si -3.14 -2.02 -1.84", "Si 3.30 -2.09 -1.65"]}, "in_the_perfect_crystal": {"nearest_atoms": "10 Si at 2.41–2.73 Å", "host_atoms_that_moved_over_0.3_bonds": 0, "Lowdin_charge_e": 0.77, "moment_added_to_the_cell_muB": 2.0, "guest's_Hirshfeld_moment_muB": 1.61, "charge_correction_eV": 0.06, "atoms": ["Co 0.00 0.00 0.00", "Si 1.14 -0.80 1.97", "Si 1.14 -0.80 -1.97", "Si -2.28 -0.80 0.00", "Si 0.00 2.41 0.00", "Si 2.23 -1.58 0.00", "Si 1.12 1.58 1.93", "Si -2.23 1.58 0.00", "Si -1.12 -1.58 1.93", "Si 1.12 1.58 -1.93", "Si -1.12 -1.58 -1.93"]}}, "notes_on_the_results": {"doubts": ["With the guest taken out again, the dislocation relaxed up to 0.42 eV below the clean cell in r²SCAN. In every method such a fall is taken off the binding of each state whose core has changed in that way, which the main one's hasn't. A state that is only about halfway there is unsure by the whole fall, and a level includes any difference between its two charges' falls."]}, "run_times": ["r²SCAN relaxation of the host alone in the dipole's cell, with a search for lower electronic states, in our DFT code (576 atoms): 340 s on 32 vCPUs (AMD EPYC).", "a search of a defect's sites and shapes, with the learned potential PET-OMat, 2 runs (576 atoms): 370 to 418 s each on 16 vCPUs (AMD EPYC, Intel Xeon).", "r²SCAN relaxation of the defect in the dipole's cell, with a search for lower electronic states, in our DFT code, 21 runs (577 atoms): 48 to 114 s each on one H100.", "relaxations with a learned potential, and not DFT, 16 runs (577 atoms): 4 to 19 s each on one shared H100.", "HSE06 single point of the defect in the dipole's cell, with a search for lower electronic states, in our DFT code, 6 runs (577 atoms): 95 to 353 s each on one H100.", "HSE06 single point of the host alone in the dipole's cell, with a search for lower electronic states, in our DFT code (576 atoms): 47 s on one H200.", "r²SCAN relaxation of carriers that the clean core traps, in the dipole's cell, with a search for lower electronic states, in our DFT code, 2 runs (576 atoms): 328 to 1,663 s each on 32 vCPUs (AMD EPYC).", "dielectric-dependent r²SCAN hybrid single point of the defect in the dipole's cell, with a search for lower electronic states, in our DFT code (577 atoms): 108 s on one H100.", "dielectric-dependent r²SCAN hybrid single point of the host alone in the dipole's cell, with a search for lower electronic states, in our DFT code (576 atoms): 59 s on one H200.", "r²SCAN relaxation of the host alone in the perfect supercell, with a search for lower electronic states, in our DFT code (576 atoms): 321 s on 32 vCPUs (AMD EPYC).", "r²SCAN relaxation of the defect in the perfect supercell, with a search for lower electronic states, in our DFT code, 12 runs (577 atoms): 973 to 2,432 s each on 32 vCPUs (AMD EPYC, Intel Xeon).", "HSE06 single point of the defect in the perfect supercell, with a search for lower electronic states, in our DFT code, 3 runs (577 atoms): 64 to 257 s each on one H200.", "HSE06 single point of the host alone in the perfect supercell, with a search for lower electronic states, in our DFT code (576 atoms): 47 s on one H100.", "dielectric-dependent r²SCAN hybrid single point of the defect in the perfect supercell, with a search for lower electronic states, in our DFT code (577 atoms): 80 s on one H200.", "dielectric-dependent r²SCAN hybrid single point of the host alone in the perfect supercell, with a search for lower electronic states, in our DFT code (576 atoms): 56 s on one H200.", "r²SCAN relaxation of the host after the guest has left, in the dipole's cell, with a search for lower electronic states, in our DFT code (576 atoms): 522 s on 32 vCPUs (Intel Xeon)."]}